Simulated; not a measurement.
{"material": "amorphous In₄₃Ga₄₀Zn₁₇ oxide", "nominal_atomic_percent": {"Ga": 16.56, "In": 17.81, "O": 58.59, "Zn": 7.04}, "how_its_cells_were_made": "The learned potential PET-MAD-S 1.6 cooled 6 melts of about 99 atoms (starting temperature 3000 to 3500 K) at 67 to 76 K/ps, with its pressure corrected to DFT's, to 45% of their starting temperature, and then to 300 K in a few ps. VASP, in r²SCAN+rVV10 without spin, then relaxed each glass's atoms and volume at 0 K. Springs kept the hot anions from pairing. So fast a quench leaves more disorder than a real glass has, and the composition may really crystallise or unmix.", "cells": 6, "density": {"method": "The volume that VASP's r²SCAN+rVV10 gave after the learned potential's quench.", "known_error": "It was 4% from the measured density (root mean square) in 45 oxide glasses and dense films.", "g_per_cm3": 6.05}, "thermal_conductivity": {"method": "Calculated by the harmonic theory of Allen and Feldman, in r²SCAN+rVV10 without spin, by our plane-wave PAW DFT code. That relaxed each cell's atoms again at its volume, to 0.003 eV/Å, and found its force constants by perturbation theory, at 500 eV and Γ. They were interpolated to 4×4×4 wavevectors, with the long-ranged forces of the Born charges. A mode's diffusivity sums its couplings to the others by the heat flux, and we gave that sum's delta function a Gaussian's standard deviation of 0.99 to 1 meV, which is four spacings of the lower half of the modes. The modes have Bose–Einstein statistics, and the structure is frozen at every temperature. Anharmonicity, the long free paths of sound waves, any electrons' heat and a film's interfaces are left out.", "known_error": "It usually reads low, and it failed its check on films. For about 55 bulk oxide glasses at room temperature, it gave a median 0.8 of the measured value, and 0.65 to 1.1 for eight in ten. About a quarter of those were measured as diffusivities, which we multiplied by our own heat capacities. For 19 oxide and nitride films the median was 0.8 too, but that range was 0.5 to 1.6, and it predicted the changes between one laboratory's films no better than assuming none. In–Zn and In–Ga–Zn oxides read 0.45 to 0.75, and no oxide of Hf or Zr could be checked. Other temperatures are nearly unchecked, and the cold values can be much lower still, as Si₃N₄'s was at 100 K.", "numerical_tests": "In tests on three to fourteen oxide cells each, other k-points, a higher cutoff or HSE06 moved the value at 300 K by under 2%. Twice the atoms moved Al₂O₃'s by 2%, and SiO₂'s by −1 ± 8%. VASP's force constants, with our own sum, agreed within 3% in two cells.", "cautions": ["Some of these results are doubtful; see the notes after them."], "at_300_k_w_per_m_k": 0.763, "its_standard_error_over_the_cells": 0.02, "by_cell_at_300_k_w_per_m_k": {"1": 0.82, "2": 0.834, "3": 0.752, "4": 0.679, "5": 0.774, "6": 0.722}, "thermal_diffusivity_at_300_k_mm2_per_s": 0.3, "by_temperature_w_per_m_k": {"100 K": 0.439, "150 K": 0.572, "200 K": 0.661, "250 K": 0.721, "300 K": 0.763, "400 K": 0.814, "500 K": 0.842, "600 K": 0.859}, "notes_on_the_results": {"cautions": ["In cell 2, some interpolated modes away from Γ are imaginary, and are left out."]}}, "minimum_thermal_conductivity": {"method": "Cahill and Pohl's formula, for comparison, with the speeds of sound from Voigt's averages of VASP's r²SCAN+rVV10 elastic constants. For those a learned potential proposed how the ions follow a strain.", "known_error": "For about 75 oxides and nitrides, the value at 300 K was a median 1.0 times the measured one, and 0.7 to 1.6 for eight in ten. Such cells' Young's moduli average about a fifth under the measured ones, so the speeds are probably a tenth low.", "longitudinal_and_transverse_speeds_km_per_s": [5.03, 2.54], "at_300_k_w_per_m_k": 0.93, "at_high_temperature_w_per_m_k": 1.0}, "thermodynamics": {"method": "Our harmonic sums over the same r²SCAN+rVV10 modes of our DFT code, at constant volume.", "known_error": "They weren't checked against measurements. They leave out anharmonicity, expansion, the glass transition and the configurational entropy.", "heat_capacity_j_per_g_k": {"100 K": 0.189, "150 K": 0.273, "200 K": 0.338, "250 K": 0.386, "300 K": 0.42, "400 K": 0.464, "500 K": 0.489, "600 K": 0.504}, "vibrational_entropy_at_300_k_j_per_k_and_mole_of_atoms": 21.5, "zero_point_energy_mev_per_atom": 64.0}, "vibrations": {"method": "Our sums over the same harmonic r²SCAN+rVV10 modes and Allen–Feldman diffusivities of our DFT code, with the cells pooled. A participation ratio is 1 where all atoms share a mode's energy equally.", "known_error": "They weren't checked against measurements. In four cells of various glasses, VASP's wavenumbers agreed within about 5 cm⁻¹ (root mean square). So small a cell describes the lowest band poorly, and overstates a localised mode's participation ratio.", "columns": ["per cent of the modes", "their mean diffusivity in mm²/s", "per cent of the conductivity at 300 K", "their mean participation ratio at Γ", "per cent of the infrared intensity at Γ, by the Born charges of every cell"], "by_wavenumber_per_cm": {"0 to 50": [1.9, 0.812, 6.5, 0.17, 0.2], "50 to 100": [9.0, 0.458, 17.6, 0.28, 1.4], "100 to 150": [11.9, 0.398, 19.8, 0.33, 2.5], "150 to 200": [10.0, 0.352, 14.3, 0.38, 4.3], "200 to 250": [8.9, 0.291, 10.2, 0.39, 5.8], "250 to 300": [7.5, 0.213, 6.0, 0.38, 6.3], "300 to 350": [6.6, 0.2, 4.7, 0.32, 8.5], "350 to 400": [5.8, 0.203, 3.9, 0.26, 10.5], "400 to 450": [5.4, 0.217, 3.6, 0.22, 13.8], "450 to 500": [5.6, 0.23, 3.7, 0.23, 13.7], "500 to 550": [6.1, 0.212, 3.4, 0.23, 9.5], "550 to 600": [5.6, 0.194, 2.6, 0.21, 7.6], "600 to 650": [5.3, 0.165, 1.9, 0.18, 6.2], "650 to 700": [4.5, 0.142, 1.2, 0.14, 4.9], "700 to 750": [3.6, 0.098, 0.6, 0.09, 3.2], "750 to 800": [1.7, 0.03, 0.1, 0.04, 1.0], "800 to 850": [0.4, 0.016, 0.0, 0.02, 0.5], "850 to 900": [0.1, 0.004, 0.0, 0.02, 0.0]}}, "dielectric_response": {"method": "Perturbation theory in r²SCAN+rVV10 by our DFT code, on a shifted 2×2×2 mesh, with the ions' part from the harmonic modes at Γ. One soft mode can dominate that part in a cell, so these are medians over every cell.", "known_error": "These weren't themselves checked against measurements. In 356 oxide cells both constants were a median 2% above those of a method in VASP, whose static constant erred by about 25% against measured oxides. That one was 1.6 to 1.8 times too high for five of nine films with much La or Zr, and only 0.4 to 0.6 of the four highest measured constants, those of Nb₂O₅, SrTa₂O₆, LaLuO₃ and a bismuth borate.", "electronic_dielectric_constant": 4.13, "static_dielectric_constant": 14.7, "mean_born_charges_e": {"Ga": 2.94, "In": 3.25, "O": -2.07, "Zn": 2.16}}, "run_times": ["r²SCAN+rVV10 relaxation, perturbation theory with a field and Allen–Feldman sums in our DFT code, 6 runs (99 atoms): 600 to 777 s each on 16 vCPUs (AMD EPYC)."]}